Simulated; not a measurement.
{"formula": "Pd4AuAl", "space_group": "C2/m", "property": "electric field gradients and quadrupole couplings", "method": {"name": "r²SCAN", "program": "our DFT code", "known_error": "These runs use's own PAW data, which differ from the ground state's."}, "notes": ["The gradients are for atoms at rest. Vzz is the tensor's principal value of largest size. A coupling is the size of eQVzz/h, for the isotope's tabulated quadrupole moment Q (Stone, IAEA, INDC(NDS)-0833, 2021). A site's number counts its element's sites in the structure's order.", "Spin–orbit coupling is left out, which can move the gradients at and beside Au. In our tests it moved some heavy elements' by next to nothing, and Bi's in Bi₂Se₃ by over half."], "caution": "Some of these results are doubtful; see the notes after them.", "values": {"sites": {"Pd1": {"Vzz_1e21_V_per_m2": 3.87, "asymmetry": 0.77, "isotope": "105Pd", "quadrupole_coupling_size_MHz": 61.8, "highest_NQR_line_MHz": 17.0}, "Pd2": {"Vzz_1e21_V_per_m2": 1.74, "asymmetry": 0.38, "isotope": "105Pd", "quadrupole_coupling_size_MHz": 27.8, "highest_NQR_line_MHz": 8.11}, "Au": {"Vzz_1e21_V_per_m2": -6.18, "asymmetry": 0.74, "Vzz_axis": "at 83° to its shortest bond (to Al)", "isotope": "197Au", "quadrupole_coupling_size_MHz": 81.7, "highest_NQR_line_MHz": 44.5}, "Al": {"Vzz_1e21_V_per_m2": -0.77, "asymmetry": 0.98, "isotope": "27Al", "quadrupole_coupling_size_MHz": 2.73, "highest_NQR_line_MHz": 0.724}}}, "structure": {"cell": {"a": 9.337, "b": 8.5, "c": 4.701, "beta": 103.85}, "sites": [["Pd", "8j", 0.1136, 0.1587, 0.3525], ["Pd", "8j", 0.1315, 0.3345, 0.8696], ["Au", "4i", 0.371, 0, 0.6313], ["Al", "4i", 0.1315, 0, 0.8644]], "relaxed_in": "r²SCAN", "starting_structure": "a calculated one from the Alexandria database"}, "ground_state": {"method": "r²SCAN", "program": "our DFT code", "energy_above_hull_meV_per_atom": 32, "magnetic_order": "none"}, "notes_on_the_results": {"notes": ["By Löwdin's projections in our DFT code, Au's d orbitals hold 9.68 electrons, and dxy + dx²−y² − (dxz + dyz)/2 − dz² is −0.02, with z along the axis of Vzz. These counts move charge from anions to cations, so they compare only between sites with like neighbours, and to about 0.03 electron. A positive imbalance makes Vzz more positive, but uneven p orbitals, which aren't counted, often outweigh it.", "The gradient at Pd1 and Pd2 is what is left of large parts that cancel. In our repeats of gradients over 0.3 × 10²¹ V/m² that passed our other checks, our DFT code's and VASP's sizes differed by over a quarter at 3 of 36 sites of Pd.", "The gradient at Au is less sure than the known error says. Those of linear gold(I) were 11 to 38% too small, and those of square-planar gold(III) up to 1.9 mm/s off, most of all where the measured one is near zero.", "At Pd1, Pd2 and Al, a coarser mesh of k-points may change the gradient by up to a quarter, or by 0.04 × 10²¹ V/m² where it is small.", "Where the asymmetry is near 1, Vzz's sign and axis say little."]}, "run_times": {"this_property": ["Our DFT code, r²SCAN single point with electric field gradients (12 atoms, 1,183 k-points): 41 s on 16 vCPUs (Intel Xeon).", "Our DFT code, r²SCAN single point with electric field gradients on a coarser k-mesh as a check (12 atoms, 576 k-points): 82 s on 4 vCPUs (Intel Xeon).", "Our DFT code, r²SCAN single point (12 atoms, 576 k-points): 21 s on 16 vCPUs (AMD EPYC).", "Together these used 22 vCPU-minutes."]}}